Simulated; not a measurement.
{"formula": "La5IrSe4", "space_group": "I4/mmm", "property": "orbital make-up of the electronic states", "method": {"name": "r²SCAN+rVV10, with Löwdin's projections of the states", "program": "our DFT code", "known_error": "In our tests on 61 crystals, our DFT code and VASP agreed within 0.05 eV on a centre and 1 point on a share nine times in ten, but another choice of orbitals often changes a share by 10 to 60% of itself, and typically moves a centre by 0.1 eV, or by 0.3 for an early metal's d and 0.7 for a metal's p."}, "notes": ["Our DFT code projects the states on free atoms' orbitals, made orthogonal by Löwdin's method, and our own script averages over energy, so counts and shares are approximate.", "A shell's centre is the mean energy of the middle 80% of its filled states, over all its element's atoms, and its marks are the means around their 10% and 90% points. Its count includes its share of the bonds, so a formally empty shell has one too.", "Energies are from the Fermi level, and states are counted down to −12 eV, or −17 for La 5d and Se 4p. A shell may have gaps between its marks, so its centre is a mean and needn't be a level. Weight in a distant band can pull a mark far out, and the centre too.", "Densities of states are of both spins, and are converged to about 5%, except beside narrow peaks and in dips. Those at the Fermi level are averaged over about 0.1 eV, so beside a steep edge they take in its tail.", "The rest of the states lies in shells that aren't named, such as most elements' outer s, or in no orbital, as between the atoms. Most metals' empty p shells aren't projected on, so their neighbours' counts and shares take in part of that weight.", "The d shell of La is wide enough to take in part of the neighbours' states, so its weight in the filled states and at the Fermi level can be too high.", "The f shell of La is empty in the free atom, so its count is mixed in from other states, and its weight in the filled states and at the Fermi level depends much on the projection.", "These states are calculated without spin–orbit coupling, which would split Ir 5d and Se 4p."], "values": {"filled_shells": {"La 5d": {"electrons_per_atom": 2.1, "centre_eV": -3.16, "lower_mark_eV": null, "upper_mark_eV": -0.3}, "La 4f": {"electrons_per_atom": 0.2, "centre_eV": -2.43, "lower_mark_eV": -4.4, "upper_mark_eV": -0.2}, "Ir 5d": {"electrons_per_atom": 8.0, "centre_eV": -2.63, "lower_mark_eV": -3.3, "upper_mark_eV": -1.8}, "Se 4p": {"electrons_per_atom": 4.5, "centre_eV": -4.29, "lower_mark_eV": -5.2, "upper_mark_eV": -3.4}}, "states_at_the_fermi_level_per_eV_per_atom": 0.59, "mean_states_per_eV_per_atom_in_ranges_from_the_fermi_level": {"−1.5 to 0 eV": 0.27, "−0.3 to 0 eV": 0.5, "0 to 0.3 eV": 0.61, "0 to 1.5 eV": 1.02}, "shares_at_the_fermi_level_percent": {"La 5d": 71, "La 4f": 10, "Se 4p": 4, "Ir 5d": 3, "the rest": 11}, "states_at_the_fermi_level_per_eV_per_atom_of_its_element": {"La 5d": 0.84, "La 4f": 0.12, "Ir 5d": 0.2, "Se 4p": 0.053}}, "structure": {"cell": {"a": 4.306, "c": 30.12}, "sites": [["La", "2a", 0, 0, 0], ["La", "4e", 0, 0, 0.2034], ["La", "4e", 0, 0, 0.4086], ["Ir", "2b", 0, 0, 0.5], ["Se", "4e", 0, 0, 0.102], ["Se", "4e", 0, 0, 0.3051]], "relaxed_in": "r²SCAN+rVV10", "starting_structure": "a calculated one from the Alexandria database"}, "ground_state": {"method": "r²SCAN+rVV10", "program": "our DFT code", "energy_above_hull_meV_per_atom": 23, "magnetic_order": "none"}, "notes_on_the_results": {"notes": ["Part of La 5d lies far down, among the s bands, which pull its lower mark down to −8.0 eV, so that isn't given as a value.", "Within 1.5 eV of the Fermi level the density of states, per eV and atom and averaged over about 0.1 eV, is highest (3.31) at the upper end of that range. Within 1.5 eV of the Fermi level it is lowest (0.027) at −1.30 eV."]}, "run_times": {"this_property": ["Our DFT code, r²SCAN+rVV10 single point with density of states (10 atoms, 8×8×8 k-mesh, 16×16×16 k-mesh for the density of states): 62 s on 16 vCPUs (AMD EPYC)."]}}